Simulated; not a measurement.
{"formula": "Ba2AuGa", "space_group": "R3m", "property": "one free layer's structure and bands, and the energy to peel it off the crystal", "method": {"name": "r²SCAN+rVV10", "program": "dft", "known_error": "In our tests its exfoliation energies lay within the wide scatter of measurements for three crystals and 35% under the one measurement for a fourth, and of gapless layers only graphene has been compared, whose work function it put 0.3 eV too low."}, "notes": ["The layer's values leave out spin–orbit coupling.", "The layer was relaxed with about 14 Å of vacuum between its images, keeping its symmetry, and wasn't tested for distortions or unstable vibrations. Its cell is converged to about 0.3% by its stress, with any steps made between relaxations in fixed cells.", "The space group and the ground state are the bulk crystal's, as are the sizes of the errors in the later notes, though their warnings about the method hold for the layer too."], "caution": "Some of these results are doubtful; see the notes after them.", "values": {"exfoliation_energy_meV_per_Å2": 26.7, "exfoliation_energy_meV_per_atom": 124, "layer_band_gap_eV": 0.0, "layer_states_at_fermi_level_per_eV_per_atom": 0.16, "layer_band_overlap_eV": 0.24, "layer_work_function_eV": 2.43, "layer_magnetic_order": "none", "layer_thickness_between_outermost_nuclei_Å": 4.02, "layer_strain_when_freed_percent": 1.4, "layer_spacing_in_the_crystal_Å": 8.62, "shortest_contact_between_layers_Å": 5.14}, "structure": {"free_layer": {"layer_group_in_its_standard_setting": "p-6m2", "cell": {"a": 4.689, "b": 4.689, "gamma": 120.0}, "columns": ["element", "x", "y", "height_Å"], "atoms": [["Ba", 0.0, 0.0, -2.011], ["Ba", 0.0, 0.0, 2.011], ["Au", 0.3333, 0.6667, 0.0], ["Ga", 0.6667, 0.3333, 0.0]], "relaxed_in": "r²SCAN+rVV10"}, "bulk_crystal": {"cell": {"a": 4.622, "c": 25.869}, "sites": [["Ba", "3a", 0, 0, 0], ["Ba", "3a", 0, 0, 0.1636], ["Au", "3a", 0, 0, 0.4151], ["Ga", "3a", 0, 0, 0.7486]], "relaxed_in": "r²SCAN+rVV10", "starting_structure": "a calculated one from the Alexandria database"}}, "ground_state": {"method": "r²SCAN+rVV10", "program": "dft", "energy_above_hull_meV_per_atom": 69, "magnetic_order": "ferromagnetic", "kind_of_order_is_decided_in_this_method": false}, "notes_on_the_results": {"notes": ["Those differ slightly, which adds to the error of any difference between the runs, and can by itself fail a check.", "The layer's bands overlap only slightly, and the method makes gaps too narrow, so the real layer may have one.", "The crystal's moments died in the free layer, and its values are without them. A run can lose moments even where they would lower its energy, so the layer may still be magnetic.", "The shortest contact between the crystal's layers is Ba–Ba, which may be partly a chemical bond, unlike those in the van der Waals crystals of our tests.", "The remaining notes are on the crystal's structure and ground state.", "The magnetic order is undecided, since no order with opposed spins was tried. DFT often gives a metal weak moments that the real one lacks, so this one's may not be real."]}, "run_times": {"this_property": ["r²SCAN+rVV10 single point, 2 runs (4 atoms, 1,152 k-points, spin-polarised): 62 s to 1.7 min each on 16 vCPUs (AMD EPYC).", "r²SCAN+rVV10 single point, 5 runs (4 atoms, 144 k-points, cell with vacuum): from 25 s to 1.8 min (spin-polarised) on 4 vCPUs (AMD EPYC), summing to 5.9 min.", "r²SCAN+rVV10 relaxation in a fixed cell, 3 runs (4 atoms, 144 k-points, cell with vacuum): from 56 s to 60 s (both of those: 3 steps) on 4 vCPUs (AMD EPYC), summing to 2.9 min.", "r²SCAN+rVV10 single point with band energies, 3 runs (4 atoms, 144 k-points, cell with vacuum): from 31 s (bands at 25 k-points) to 45 s (bands at 78 k-points) on 4 vCPUs (AMD EPYC), summing to 1.8 min.", "r²SCAN+rVV10 single point with band energies (4 atoms, 144 k-points, bands at 218 k-points, cell with vacuum): 24 s on 16 vCPUs (AMD EPYC).", "Together these used 92 vCPU-minutes."]}}